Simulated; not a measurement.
{"series": "the reactions of one O vacancy (at O216, a vacancy of O) in a stack of amorphous Al₂O₃ on amorphous InGaZnO₄, by the reagent", "what_changes": "the reagent", "about": "These values are gathered from the members' own records, and the series may have further members that aren't given here. A pair of members is compared in the methods that have both. The methods disagree on it if two put it in opposite orders, each by more than any stated margin, and it's otherwise too close to tell if one is within that margin. Signs are counted likewise. A percentage is null where the mean size is within the margin. Agreement between methods doesn't show that they're right.", "quantities": [{"quantity": "the barrier from the start, in eV", "methods_and_checks": ["Plane-wave PAW DFT, with waves that fade out about a cutoff of 510 eV and end at 561, the one k-point (¼, ¼, ¼) and 0.01 eV of Gaussian smearing. A learned potential proposed each route, and r²SCAN and HSE06 each relaxed its ends and its elastic band, unless a member's note says otherwise. The other hybrids are single points on HSE06's path, and the other functionals on r²SCAN's. Each member has its own lowest route, so the partner atoms can differ, as well as what the series changes. A route has a start and an end. Each is this route's own local minimum, with the reactants or the products side by side, and their lowest form can lie well under it. Against 10 measured activation energies of H₂'s reaction with dangling bonds and of the H's loss, with zero-point terms, HSE06 was 0.35 eV off on average (16% of their size). That missed our marks, but beat predicting no change between like cases. The others' mean misses were: HISS 0.36 eV (17%), r²SCAN 0.39 eV (18%). At the Si and Ge of a channel, its barriers counted from H₂ in the gas were on average 0.33 eV too low (21%), and its energies to free an H atom 0.48 eV too high (18%). Some of the measured barriers count from H₂ dissolved in the oxide, which could move that first error by 0.1 eV (6%) either way. Those are all in Si, SiGe, SiC or SiO₂, and no other material's, passivant's or step's energy was checked."], "members": [{"member": "H that leaves", "note": "The step is H in the O vacancy → the vacancy + H on a nearby anion, in a cell of charge +1. In r²SCAN another route's end, with the products placed otherwise, lies 0.21 eV under this one's, so the barrier from there is that much higher. The two paths differ in whether Zn47–O268 changes, so some of the functionals' spread may come from that.", "HSE06": 1.69, "HISS": 2.02, "r²SCAN": 1.61}, {"member": "a proton that strips its H", "note": "The step is H in the O vacancy + H on a nearby anion → the vacancy + H₂, in a cell of charge +2. The two paths differ in whether Zn47–H271 changes, so some of the functionals' spread may come from that.", "HSE06": 1.58, "HISS": 1.69, "r²SCAN": 1.46}], "agreement": {"margin": 0.05, "all methods": {"on_each_member's_sign": {"agree": 2, "disagree": 0}, "on_each_pair's_order": {"agree": 1, "disagree": 0}}, "HISS against HSE06": {"on_each_member's_sign": {"agree": 2, "disagree": 0}, "on_each_pair's_order": {"agree": 1, "disagree": 0}, "mean_difference": 0.22, "mean_absolute_difference_as_percent_of_the_mean_size": 13.5, "mean_absolute_difference_in_changes_between_members_as_percent_of_their_mean_size": 200.0}, "r²SCAN against HSE06": {"on_each_member's_sign": {"agree": 2, "disagree": 0}, "on_each_pair's_order": {"agree": 1, "disagree": 0}, "mean_difference": -0.1, "mean_absolute_difference_as_percent_of_the_mean_size": 6.1, "mean_absolute_difference_in_changes_between_members_as_percent_of_their_mean_size": 36.4}}}, {"quantity": "the reverse barrier, in eV", "methods_and_checks": ["Plane-wave PAW DFT, with waves that fade out about a cutoff of 510 eV and end at 561, the one k-point (¼, ¼, ¼) and 0.01 eV of Gaussian smearing. A learned potential proposed each route, and r²SCAN and HSE06 each relaxed its ends and its elastic band, unless a member's note says otherwise. The other hybrids are single points on HSE06's path, and the other functionals on r²SCAN's. Each member has its own lowest route, so the partner atoms can differ, as well as what the series changes. A route has a start and an end. Each is this route's own local minimum, with the reactants or the products side by side, and their lowest form can lie well under it. Against 10 measured activation energies of H₂'s reaction with dangling bonds and of the H's loss, with zero-point terms, HSE06 was 0.35 eV off on average (16% of their size). That missed our marks, but beat predicting no change between like cases. The others' mean misses were: HISS 0.36 eV (17%), r²SCAN 0.39 eV (18%). At the Si and Ge of a channel, its barriers counted from H₂ in the gas were on average 0.33 eV too low (21%), and its energies to free an H atom 0.48 eV too high (18%). Some of the measured barriers count from H₂ dissolved in the oxide, which could move that first error by 0.1 eV (6%) either way. Those are all in Si, SiGe, SiC or SiO₂, and no other material's, passivant's or step's energy was checked."], "members": [{"member": "H that leaves", "note": "The step is H in the O vacancy → the vacancy + H on a nearby anion, in a cell of charge +1. In r²SCAN another route's end, with the products placed otherwise, lies 0.21 eV under this one's, so the barrier from there is that much higher. The two paths differ in whether Zn47–O268 changes, so some of the functionals' spread may come from that.", "HSE06": 1.24, "HISS": 1.34, "r²SCAN": 1.14}, {"member": "a proton that strips its H", "note": "The step is H in the O vacancy + H on a nearby anion → the vacancy + H₂, in a cell of charge +2. The two paths differ in whether Zn47–H271 changes, so some of the functionals' spread may come from that.", "HSE06": 0.73, "HISS": 0.85, "r²SCAN": 0.67}], "agreement": {"margin": 0.05, "all methods": {"on_each_member's_sign": {"agree": 2, "disagree": 0}, "on_each_pair's_order": {"agree": 1, "disagree": 0}}, "HISS against HSE06": {"on_each_member's_sign": {"agree": 2, "disagree": 0}, "on_each_pair's_order": {"agree": 1, "disagree": 0}, "mean_difference": 0.11, "mean_absolute_difference_as_percent_of_the_mean_size": 11.2, "mean_absolute_difference_in_changes_between_members_as_percent_of_their_mean_size": 3.9}, "r²SCAN against HSE06": {"on_each_member's_sign": {"agree": 2, "disagree": 0}, "on_each_pair's_order": {"agree": 1, "disagree": 0}, "mean_difference": -0.08, "mean_absolute_difference_as_percent_of_the_mean_size": 8.1, "mean_absolute_difference_in_changes_between_members_as_percent_of_their_mean_size": 7.8}}}, {"quantity": "the reaction energy, in eV", "methods_and_checks": [{"for": ["H that leaves", "a proton that strips its H"], "about": "Plane-wave PAW DFT, with waves that fade out about a cutoff of 510 eV and end at 561, the one k-point (¼, ¼, ¼) and 0.01 eV of Gaussian smearing. A learned potential proposed each route, and r²SCAN and HSE06 each relaxed its ends and its elastic band, unless a member's note says otherwise. The other hybrids are single points on HSE06's path, and the other functionals on r²SCAN's. Each member has its own lowest route, so the partner atoms can differ, as well as what the series changes. A route has a start and an end. Each is this route's own local minimum, with the reactants or the products side by side, and their lowest form can lie well under it. Against 10 measured activation energies of H₂'s reaction with dangling bonds and of the H's loss, with zero-point terms, HSE06 was 0.35 eV off on average (16% of their size). That missed our marks, but beat predicting no change between like cases. The others' mean misses were: HISS 0.36 eV (17%), r²SCAN 0.39 eV (18%). At the Si and Ge of a channel, its barriers counted from H₂ in the gas were on average 0.33 eV too low (21%), and its energies to free an H atom 0.48 eV too high (18%). Some of the measured barriers count from H₂ dissolved in the oxide, which could move that first error by 0.1 eV (6%) either way. Those are all in Si, SiGe, SiC or SiO₂, and no other material's, passivant's or step's energy was checked."}, {"for": ["H₂"], "about": "Plane-wave PAW DFT, with waves that fade out about a cutoff of 510 eV and end at 561, the one k-point (¼, ¼, ¼) and 0.01 eV of Gaussian smearing. A learned potential proposed each route, and r²SCAN and HSE06 each relaxed its ends and its elastic band, unless a member's note says otherwise. The other hybrids are single points on HSE06's path, and the other functionals on r²SCAN's. Each member has its own lowest route, so the partner atoms can differ, as well as what the series changes. A route has a start and an end. Each is this route's own local minimum, with the reactants or the products side by side, and their lowest form can lie well under it. A site alone was relaxed once from the clean stack's structure, with no search for lower forms. Against 10 measured activation energies of H₂'s reaction with dangling bonds and of the H's loss, with zero-point terms, HSE06 was 0.35 eV off on average (16% of their size). That missed our marks, but beat predicting no change between like cases. The others' mean misses were: HISS 0.36 eV (17%), r²SCAN 0.39 eV (18%). At the Si and Ge of a channel, its barriers counted from H₂ in the gas were on average 0.33 eV too low (21%), and its energies to free an H atom 0.48 eV too high (18%). Some of the measured barriers count from H₂ dissolved in the oxide, which could move that first error by 0.1 eV (6%) either way. Those are all in Si, SiGe, SiC or SiO₂, and no other material's, passivant's or step's energy was checked."}], "members": [{"member": "H that leaves", "note": "The step is H in the O vacancy → the vacancy + H on a nearby anion, in a cell of charge +1. In r²SCAN another route's end, with the products placed otherwise, lies 0.21 eV under this one's, so the barrier from there is that much higher. The two paths differ in whether Zn47–O268 changes, so some of the functionals' spread may come from that.", "HSE06": 0.45, "HISS": 0.68, "r²SCAN": 0.46}, {"member": "H₂", "note": "The step is the O vacancy + H₂ → 2 H on its cations. In r²SCAN the path passes a well of at least 0.71 eV, so it is more than one step, and only one of its tops was climbed. The hybrids' values are single points on r²SCAN's path.", "HSE06": 0.4, "HISS": 0.39, "r²SCAN": 0.46, "r²SCAN+rVV10": 0.48, "RPBE": 0.61}, {"member": "a proton that strips its H", "note": "The step is H in the O vacancy + H on a nearby anion → the vacancy + H₂, in a cell of charge +2. The two paths differ in whether Zn47–H271 changes, so some of the functionals' spread may come from that.", "HSE06": 0.85, "HISS": 0.84, "r²SCAN": 0.78}], "agreement": {"margin": 0.05, "all methods": {"on_each_member's_sign": {"agree": 3, "disagree": 0}, "on_each_pair's_order": {"agree": 2, "disagree": 0, "too_close_to_tell": 1}}, "HISS against HSE06": {"on_each_member's_sign": {"agree": 3, "disagree": 0}, "on_each_pair's_order": {"agree": 2, "disagree": 0, "too_close_to_tell": 1}, "mean_difference": 0.07, "mean_absolute_difference_as_percent_of_the_mean_size": 14.7, "mean_absolute_difference_in_changes_between_members_as_percent_of_their_mean_size": 53.3}, "r²SCAN against HSE06": {"on_each_member's_sign": {"agree": 3, "disagree": 0}, "on_each_pair's_order": {"agree": 2, "disagree": 0, "too_close_to_tell": 1}, "mean_difference": 0.0, "mean_absolute_difference_as_percent_of_the_mean_size": 8.2, "mean_absolute_difference_in_changes_between_members_as_percent_of_their_mean_size": 28.9}}}]}